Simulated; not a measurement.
{"formula": "KCaAsS4", "space_group": "P2_1/m", "property": "relaxed structure and formation energy", "method": {"name": "r²SCAN+rVV10", "program": "dft"}, "notes": ["A learned potential took the relaxation's first steps, and DFT finished it. No distortion of lower symmetry was looked for, except any that an order of spins or orbitals brings, so the crystal may be unstable against one.", "The hull is built from a list of measured and predicted phases of these elements, in the same method. Most of those were relaxed by a learned potential and then loosely by DFT, which in a few left the potential's cell as it was.", "A label such as S1 counts that element's sites, in the structure's order.", "The formation energy is relative to bcc K, fcc Ca, grey As and orthorhombic S₈.", "Our list of phases has no other structure of this formula, so none was compared.", "The gap in r²SCAN+rVV10 is typically 20 to 30% too narrow, by our tests."], "structure": {"cell": {"a": 6.581, "b": 6.675, "c": 8.479, "beta": 107.31}, "sites": [["K", "2e", 0.2386, 0.25, 0.4371], ["Ca", "2e", 0.2664, 0.25, 0.946], ["As", "2e", 0.7157, 0.25, 0.8176], ["S", "2e", 0.9097, 0.25, 0.0728], ["S", "2e", 0.9108, 0.25, 0.6536], ["S", "4f", 0.4991, 0.004, 0.2254]], "relaxed_in": "r²SCAN+rVV10", "before_relaxation": {"source": "a calculated one from the Open Quantum Materials Database", "space_group": "P2_1/m", "cell": {"a": 6.646, "b": 6.76, "c": 8.706, "beta": 106.98}, "sites": [["K", "2e", 0.2362, 0.25, 0.435], ["Ca", "2e", 0.2687, 0.25, 0.9484], ["As", "2e", 0.7175, 0.25, 0.8208], ["S", "2e", 0.9118, 0.25, 0.0708], ["S", "2e", 0.9169, 0.25, 0.6618], ["S", "4f", 0.4975, 0.0033, 0.221]]}}, "values": {"formation_energy_eV_per_atom": -1.163, "energy_above_hull_meV_per_atom": 0, "cohesive_energy_eV_per_atom": 3.81, "band_gap_eV": 2.26, "gap_is_direct": false, "least_direct_gap_eV": 2.37, "density_g_per_cm3": 2.64, "volume_Å3_per_atom": 25.4, "magnetic_order": "none", "dimensions_of_bonding": 3, "is_polar": false, "nearest_neighbours_Å": {"As–S": 2.15, "Ca–S": 2.86, "K–S": 3.2}, "neighbours": {"K": "8 S at 3.20 to 3.50 Å", "Ca": "8 S (6 at 2.86 to 2.95 and 2 at 3.52 Å) [1 more S at 4.05 Å]", "As": "4 S (1 at 2.15, 1 at 2.16 and 2 at 2.17 Å) [AsS₄ tetrahedron, angles 103 to 112°]", "S1": "1 As at 2.16 Å, 3 Ca (1 at 2.86 and 2 at 3.52 Å) and 1 K at 3.20 Å", "S2": "1 As at 2.15 Å, 1 Ca at 2.86 Å and 3 K (1 at 3.22 and 2 at 3.50 Å)", "S3": "1 As at 2.17 Å, 2 Ca at 2.91 and 2.95 Å and 2 K at 3.27 and 3.33 Å"}, "shortest_distances_of_other_pairs_Å": {"Ca–As": 3.44, "K–As": 3.77}, "lowest_mixture_of_other_formulas": [{"formula": "KAsS3", "space_group": "P2_1", "share_of_atoms": 0.714, "formation_energy_eV_per_atom": -0.628, "structure_is_from": "Alexandria"}, {"formula": "CaS", "space_group": "Fm-3m", "share_of_atoms": 0.286, "formation_energy_eV_per_atom": -2.485, "structure_is_from": "the Materials Project"}], "energy_above_that_mixture_meV_per_atom": -4}, "notes_on_the_results": {"notes": ["Through its 8 S, Ca shares edges with 4 Ca and 4 As, and corners with 2 Ca. Through its 4 S, As shares edges with 4 Ca. That count leaves out K.", "The relaxed crystal is itself among the listed phases, one from OQMD.", "No moments survive from a start with parallel spins.", "The band gap is indirect, from Γ to the zone-boundary point k = (0.5, 0, 0). The least direct gap lies at the zone-boundary point k = (0.5, 0, 0). Here k is in the reciprocal axes of the conventional cell."], "on_the_method": {"known_error": "On compounds with a large volume per atom in our tests, it missed measured formation enthalpies by 0.06 eV per atom and volumes by 1.7% on average. Its competing phases and elements may have used any of our builds. Put on one zero, their energies agreed within 0.13 meV per atom in nine of ten, but about one magnetic run in fifty ended in another state."}}, "run_times": {"relaxation_and_ground_state": ["The learned potential PET-MAD, first guess at the structure, which DFT may not use (14 atoms): 14 s on 4 vCPUs (Intel Xeon).", "r²SCAN+rVV10 single point (14 atoms, 24 k-points, spin-polarised): 16 s on 4 vCPUs (Intel Xeon).", "r²SCAN+rVV10 single point (14 atoms, 120 k-points): 9 s on 16 vCPUs (Intel Xeon).", "r²SCAN+rVV10 relaxation (14 atoms, 24 k-points, 6 steps): 7 s on 16 vCPUs (Intel Xeon).", "r²SCAN+rVV10 single point with band energies, 2 runs (14 atoms, 24 k-points): 5 s (bands at 22 k-points) and 8 s (bands at 87 k-points) on 16 vCPUs.", "Together these used 9.7 vCPU-minutes."]}}